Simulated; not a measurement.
{"formula": "ScTaPt2Sn2", "space_group": "Pmn2_1", "property": "Bader charges", "method": {"name": "r²SCAN, with Bader's analysis of the density", "program": "our DFT code", "known_error": "In our tests on over 100 crystals, our DFT code's and VASP's mean charges of an element differed by 0.01 e in the median, and by about 0.3 e at most, in perchlorates, where our DFT code's match a calculation with all the electrons."}, "notes": ["Sites are numbered by element in the order of the structure's list, and are given only where an element's atoms differ by 0.05 e or more.", "A Bader charge is not an oxidation state: in a salt it's usually smaller, and in an alloy it also counts how the atoms share the space.", "Our own script averages the atoms' charges, and gives any maximum of the density on a bond between two like atoms of a non-metal or metalloid to those atoms.", "The values leave out spin–orbit coupling.", "The remaining notes are on the crystal's structure and ground state.", "In an intermetallic compound, boride, carbide or silicide of a transition metal, the gap in r²SCAN can be too wide as well as too narrow."], "caution": "The crystal's structure or ground state is in some doubt; see the notes after the results.", "structure": {"cell": {"a": 4.445, "b": 8.907, "c": 6.295}, "sites": [["Sc", "2a", 0, 0.1225, 0], ["Ta", "2a", 0, 0.6249, 0.0096], ["Pt", "2a", 0, 0.386, 0.2687], ["Pt", "2a", 0, 0.8635, 0.243], ["Sn", "2a", 0, 0.1218, 0.4953], ["Sn", "2a", 0, 0.6303, 0.5165]], "relaxed_in": "r²SCAN", "starting_structure": "a calculated one from the Open Quantum Materials Database"}, "values": {"mean_charges_e": {"Sc": 1.64, "Ta": 1.56, "Pt": -1.88, "Sn": 0.28}, "charges_of_unlike_sites_e": {"Sn1": 0.21, "Sn2": 0.35}, "mean_basin_volumes_Å3": {"Sc": 11.3, "Ta": 15.7, "Pt": 26.6, "Sn": 22.2}}, "ground_state": {"method": "r²SCAN", "program": "our DFT code", "energy_above_hull_meV_per_atom": 14, "magnetic_order": "none"}, "notes_on_the_results": {"notes": ["The remaining notes are on the crystal's structure and ground state.", "The crystal lies 14 meV per atom above another structure of this formula, one from our own calculations in space group I-42d."]}, "run_times": {"this_property": ["Our DFT code, r²SCAN single point with Bader charges (12 atoms, 144 k-points): 39 s on 4 vCPUs (AMD EPYC)."]}}